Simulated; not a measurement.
{"formula": "CsH2PO4", "space_group": "P2_1", "property": "band gap", "method": {"name": "HSE06, without phonons or spin–orbit coupling, but for the values that name the coupling", "program": "dft"}, "notes": ["Coordinates of k are in the reciprocal axes of the conventional cell."], "values": {"band_gap_eV": 7.07, "gap_type": "indirect", "valence_top_at": "zone-boundary point k = (0.5, 0, 0)", "conduction_bottom_at": "Γ", "least_direct_gap_eV": 7.16, "least_direct_gap_at": "Γ", "band_gap_with_spin_orbit_eV": 7.07}, "structure": {"cell": {"a": 4.917, "b": 6.312, "c": 7.988, "beta": 108.83}, "sites": [["Cs", "2a", 0.0235, 0, 0.2648], ["H", "2a", 0.1771, 0.4931, 0.3542], ["H", "2a", 0.5146, 0.2337, -0.0284], ["P", "2a", 0.4719, 0.9871, 0.7622], ["O", "2a", 0.1515, 0.9944, 0.6761], ["O", "2a", 0.3923, 0.4956, 0.392], ["O", "2a", 0.4135, 0.2964, 0.1211], ["O", "2a", 0.413, 0.6988, 0.1323]], "relaxed_in": "r²SCAN", "starting_structure": "a measured one, of the deuterated compound, from the Crystallography Open Database"}, "ground_state": {"method": "r²SCAN", "program": "dft", "energy_above_hull_meV_per_atom": 0, "band_gap_eV": 5.97, "magnetic_order": "none"}, "notes_on_the_results": {"notes": ["Spin–orbit coupling doesn't change the gap in r²SCAN on this structure, and so is taken not to change HSE06's."], "on_the_method": {"known_error": "In our tests on 19 crystals other than halides to which it gave over 6 eV, HSE06 missed the measured gap, mostly an edge of absorption, by 0.65 eV on average, and was usually too narrow."}}, "run_times": {"this_property": ["HSE06 single point with band energies (16 atoms, 24 k-points, bands at 4 k-points): 17 s on 16 vCPUs (AMD EPYC).", "r²SCAN+SOC single point with band energies (16 atoms, 40 k-points, with a search for the band edges over many further k-points): 35 s on 16 vCPUs (AMD EPYC).", "Together these used 14 vCPU-minutes.", "Of these, the runs added for a study of the band edges with spin–orbit coupling (methods run: r²SCAN+SOC) used 9.3 vCPU-minutes.", "A calculation may also rest on runs that weren't added for it."]}}